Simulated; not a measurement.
{"film": "amorphous InGaZnO₄", "defect": "an oxygen vacancy", "method": "Plane-wave PAW DFT in VASP 6.6.1, with the potentials In_d, Ga_d_GW, Zn, O and H, at 450 eV, in a periodic amorphous cell of about 72 metal atoms, made self-consistent at the one k-point (¼, ¼, ¼). Each run begins with a rough one in PBEsol, which in a charged cell gives a BRMIX warning, as it starts from neutral atoms. Every run is a single point at a structure that r²SCAN relaxed in our DFT code, in a cell that a learned potential had quenched. A defect's structure is a minimum from a search about one site. It needn't be the lowest there, nor its charge the stable one. The cell has one defect for about 100 O, and a uniform background cancels any charge. Its O are matched to the perfect film's by the least movement, which also names any vacant site, and a distance from the defect is from the nearest of that site and its H. r²SCAN and LAK are meta-GGAs, and HSE06 is a screened hybrid. A quadrupole coupling, as NMR sees it, is C_Q = eQV_zz/h, where V_zz is the largest principal value in size of the electric field gradient at the nucleus, with the atoms at rest and no spin. η is that tensor's asymmetry, from 0 to 1, and near 1 the sign of C_Q means little. Q is 2.85783 for ²H, −25.58 for ¹⁷O, 772 for ¹¹⁵In, 107 for ⁷¹Ga and 122 for ⁶⁷Zn, in mb (Pyykkö, Mol. Phys. 116, 1328, 2018), the last good to 8%. The cores are frozen, so their polarisation is left out. The atoms described are any H, any hydroxyl's O, the nearest metal to any H on metal and, where electrons are trapped, the nearby metal or pair of metals whose spheres gain most s electrons in r²SCAN. Beside an H, those must also match the metals that hold the electrons in our DFT code. If that leaves no O or no metal, the most changed one is added, which is that within 4 Å whose 1s level the defect moves most, up or down. In, Ga and Zn count as bonded to O within 2.65, 2.35 and 2.5 Å, and to H within 2.45, 2.2 and 2.25, and H to O within 1.3.", "film's_making": "The film is modelled by 8 cubic, periodic and stoichiometric cells of 168 atoms, with no surface and no hydrogen of their own. A learned potential cooled each from a melt, at 10 K/ps from 1,900 to 700 K, at no pressure. r²SCAN relaxed the cells to zero pressure, though a cube keeps a shear stress of about 1 GPa, and aged them: it put a vacancy (neutral, and +2) or a proton at each O, or a hydride beside each metal atom, relaxed, undid that and relaxed again, and kept any form that was over 0.04 eV lower with no O–O or metal–metal bond. A wider search can still find lower ones. A sputtered or ALD film isn't made so, and its structure may differ.", "known_errors": "Against PySCF's r²SCAN with all electrons in 11 small molecules, the gradients at In, Ga and Zn were on average 10 to 12% too small with the usual potentials, and 2 to 4% with semicore ones, which free the next s and p shells. With either they were about 4% too small at O, and 3% too large at H. In four cells of amorphous InGaZnO₄, semicore potentials raised In's by 10%, Ga's by 9% and Zn's by 4%. No value here is corrected for that. In five defects' cells with the usual potentials, a cutoff of 600 eV or four k-points moved an element's in r²SCAN by under 1% on average. No larger cell was tried, and no second code has repeated a film.", "lab_check": "Against seven measured couplings of Zn, Ga and O in crystalline oxides and hydroxides, r²SCAN's median miss was 20%, which misses our bar of 15%, LAK's 20% and HSE06's 18%. r²SCAN's were 20 to 26% too small at three Ga, 43% at the one Zn, and up to 17% too large at three O. With semicore potentials, which we tried afterwards, its median miss was 18%. We found none at In or H, or in a film.", "series": "Quadrupole couplings: oxygen vacancies in amorphous InGaZnO₄", "cell": {"name": "cell 3, site 119", "atoms_with_no_defect": "In24 Ga24 Zn24 O96", "side_Å": 12.92, "film's_density_g/cm³": 5.84}, "charge": "+2", "metals_about_the_vacant_site_in_the_perfect_film": "In2Zn2", "atoms_within_4_Å_of_the_defect_or_described_below,_by_their_numbers_in_this_cell,_xyz_in_Å": "the vacant site: 0.00 0.00 0.00; O 131: 0.95 -1.54 0.70; Zn 71: 0.71 1.46 -1.19; O 149: -0.85 2.01 0.25; In 14: -0.77 -1.98 -0.57; In 11: 0.43 -0.35 2.42; O 161: -2.40 -0.54 -0.68; Zn 56: -2.33 0.83 0.78; O 139: 2.42 0.12 -1.15; O 155: -0.50 0.81 -2.58; O 119: -1.69 -0.40 2.27; O 163: 1.68 1.26 2.25; Ga 28: 0.35 2.65 1.64; Zn 60: 2.60 -1.75 -0.39; Zn 66: 2.82 1.37 0.46; O 115: 1.60 2.80 0.14; O 117: -0.04 -2.09 -2.50; Ga 26: -2.28 0.34 -2.36; O 74: -1.23 -3.06 1.21; O 111: -0.86 2.02 3.06", "about_this_form": ["The film doesn't go back once this defect is undone, so its changes include a lasting rearrangement."], "nuclei": [{"nucleus": "¹⁷O of atom 131", "is": "the most changed O within 4 Å", "neighbours_(and_how_many_O_each_metal_has)": "Zn at 1.99 Å (4 O), In at 2.15 Å (4 O), In at 2.18 Å (5 O), In at 2.34 Å (6 O)", "from_the_defect_Å": 1.94, "in_the_perfect_film": "Zn at 1.89 Å (4 O), In at 2.14 Å (6 O), Zn at 2.20 Å (5 O), In at 2.21 Å (6 O)", "moved_from_there_Å": 1.37, "in_the_perfect_film_in_r²SCAN": {"C_Q_MHz": 2.49, "η": 0.71}, "C_Q_MHz": {"r²SCAN": 3.04, "LAK": 2.94, "HSE06": 3.09}, "η": {"r²SCAN": 0.17, "LAK": 0.14, "HSE06": 0.18}}, {"nucleus": "¹¹⁵In of atom 11", "is": "the most changed metal within 4 Å", "neighbours": "O at 2.04, 2.04, 2.12 and 2.15 Å; nearest metal Ga at 2.94 Å", "from_the_defect_Å": 2.48, "in_the_perfect_film": "O at 2.11, 2.13, 2.15, 2.21, 2.29 and 2.32 Å; nearest metal In at 2.95 Å", "moved_from_there_Å": 0.53, "in_the_perfect_film_in_r²SCAN": {"C_Q_MHz": -178, "η": 0.52}, "C_Q_MHz": {"r²SCAN": -209, "LAK": -207, "HSE06": -222}, "η": {"r²SCAN": 0.83, "LAK": 0.84, "HSE06": 0.83}}], "other_atoms_within_4_Å": {"columns": "the atom (and its neighbours), its distance from the defect in Å, C_Q in MHz in the perfect film in r²SCAN, the same here in r²SCAN, LAK and HSE06, and η here in r²SCAN", "rows": ["Zn 71 (5 O) 2.01 26.1 21.1 21.5 -21.5 0.99", "O 149 (GaZn3, was GaZn2) 2.20 5.83 1.85 1.78 1.88 0.36", "In 14 (5 O) 2.20 306 270 267 283 0.61", "O 161 (InGaZn2) 2.55 1.94 1.33 1.38 1.33 0.75", "Zn 56 (4 O, was 5 O) 2.59 -14.0 -15.1 -15.4 -15.8 0.81", "O 139 (GaZn3) 2.68 -3.90 -4.58 -4.39 -4.74 0.44", "O 155 (InGaZn2) 2.75 -2.71 -2.85 -2.70 -2.96 0.65", "O 119 (In2GaZn) 2.86 -1.59 -1.34 -1.28 -1.40 0.76", "O 163 (InGaZn2) 3.08 2.67 2.70 2.55 2.85 0.48", "Ga 28 (5 O, was 4 O) 3.14 16.4 13.5 13.6 14.1 0.75", "Zn 60 (4 O) 3.15 17.8 19.8 20.2 20.0 0.24", "Zn 66 (4 O) 3.17 -26.0 -32.2 -32.4 -33.5 0.63", "O 115 (InGaZn2) 3.23 3.03 2.55 2.33 2.70 0.15", "O 117 (InGaZn) 3.26 5.25 5.84 5.53 6.02 0.32", "Ga 26 (4 O) 3.30 -14.1 -14.0 -14.1 -14.8 0.48", "O 74 (In3Zn, was In4) 3.52 3.76 2.36 2.18 2.52 0.90", "O 111 (InGa2) 3.76 3.03 5.00 4.67 5.22 0.76"]}, "run_times": ["r²SCAN ground state, with core levels and field gradients, in VASP, 2 runs (167 to 168 atoms): 440 to 930 s each on 16 vCPUs (AMD EPYC).", "LAK ground state, with core levels and field gradients, in VASP (167 atoms): 816 s on 16 vCPUs (AMD EPYC).", "HSE06 ground state, with core levels and field gradients, in VASP (167 atoms): 3,281 s on 16 vCPUs (Intel Xeon)."]}